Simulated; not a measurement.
{"formula": "VSe5", "space_group": "Cmcm", "property": "phonon spectrum", "method": {"name": "harmonic phonons by finite displacements in r²SCAN+rVV10", "program": "The DFT code for the forces and phonopy 4.13 for the interpolation, with our own scripts for the force constants and sums", "known_error": "In our tests on crystals that r²SCAN makes magnetic metals, the highest optical frequency at Γ, without any longitudinal shift, was typically 4% from the measured one and at worst 19% (12 crystals), but it gave a stable ferromagnet (hcp Co) a large imaginary mode in two programs."}, "notes": ["The force constants are from frozen waves at 8 distinct wavevectors, on a superlattice that is at least 13 Å across. The softest waves were calculated again with more k-points.", "In its magnetic state the force constants repeat in a cell 2 times the primitive one, in which modes are counted.", "The electrons are smeared by 0.15 eV, which weakens any anomaly that comes from the Fermi surface.", "The modes are counted in a larger cell than the crystal's primitive one, and each wave holds several of the crystal's own. So Γ, the zone's boundary and a wave that doubles the cell are here the larger cell's, and no frequency counts as the crystal's value at one of those.", "The sums over the modes are given whether or not the crystal survives to each temperature, and leave out anharmonicity, thermal expansion, the electrons' part and the spins' part.", "The k-points can move a metal's low modes far: in our tests a denser mesh raised one by half in one metal, and made a large imaginary one real in another.", "The spectrum is that of this magnetic state, and weak moments that the real metal lacks could hide an instability.", "An instability that the Fermi surface causes between the calculated wavevectors could be missed, as could a weak one to a uniform strain.", "The Debye temperature is that of a Debye spectrum with the same mean frequency, and can lie far from the usual one, which rests on the sound waves.", "A negative frequency is an imaginary one.", "Wavevectors q are in the reciprocal axes of the conventional cell.", "The remaining notes are on the crystal's structure and ground state.", "r²SCAN+rVV10 can give a metal moments that are too large, or that the real one lacks, and can choose the wrong order."], "caution": "Some of these results are doubtful; see the notes after them.", "values": {"has_imaginary_modes": null, "highest_frequency_cm-1": 341, "dispersion_in_the_larger_cell_cm-1": {"(ζ, 0, 0)": {"ζ = 0": [0, 0, 0, 31, 55, 56, 63, 64, 65, 69, 71, 72, 80, 82, 85, 91, 92, 102, 102, 105, 105, 109, 112, 113, 114, 117, 117, 118, 122, 131, 132, 135, 135, 137, 138, 138, 141, 142, 143, 144, 144, 159, 159, 160, 160, 163, 165, 173, 179, 179, 179, 182, 195, 197, 211, 233, 272, 272, 275, 276, 283, 283, 284, 284, 289, 293, 295, 295, 329, 329, 340, 341], "ζ = 1/2*": [27, 27, 37, 37, 57, 57, 71, 71, 71, 74, 75, 75, 82, 84, 99, 99, 100, 100, 104, 104, 111, 112, 119, 119, 120, 122, 132, 132, 133, 134, 135, 136, 137, 139, 139, 139, 146, 146, 147, 147, 150, 150, 157, 158, 159, 160, 162, 162, 179, 179, 184, 184, 193, 194, 225, 225, 272, 272, 276, 276, 283, 283, 283, 284, 291, 291, 297, 297, 329, 329, 340, 340], "ζ = 1": [7, 18, 32, 42, 59, 63, 65, 68, 69, 69, 71, 72, 81, 82, 85, 90, 92, 102, 102, 104, 105, 105, 109, 113, 114, 116, 117, 117, 119, 131, 132, 135, 135, 136, 137, 138, 142, 143, 143, 144, 144, 157, 159, 159, 160, 160, 161, 173, 179, 179, 179, 182, 195, 197, 209, 233, 272, 272, 275, 276, 283, 284, 284, 284, 290, 293, 294, 297, 329, 329, 339, 341]}, "(0, ζ, 0)": {"ζ = 0": [0, 0, 0, 31, 55, 56, 63, 64, 65, 69, 71, 72, 80, 82, 85, 91, 92, 102, 102, 105, 105, 109, 112, 113, 114, 117, 117, 118, 122, 131, 132, 135, 135, 137, 138, 138, 141, 142, 143, 144, 144, 159, 159, 160, 160, 163, 165, 173, 179, 179, 179, 182, 195, 197, 211, 233, 272, 272, 275, 276, 283, 283, 284, 284, 289, 293, 295, 295, 329, 329, 340, 341], "ζ = 1/2*": [5, 13, 29, 31, 57, 62, 63, 65, 67, 69, 71, 72, 80, 82, 85, 91, 92, 102, 102, 104, 105, 107, 110, 113, 114, 117, 117, 117, 120, 131, 132, 135, 135, 137, 137, 138, 141, 142, 143, 144, 144, 159, 159, 160, 160, 160, 163, 173, 179, 179, 179, 182, 195, 197, 210, 233, 272, 272, 275, 276, 283, 284, 284, 284, 290, 293, 295, 296, 329, 329, 339, 341], "ζ = 1": [7, 18, 32, 42, 59, 63, 65, 68, 69, 69, 71, 72, 81, 82, 85, 90, 92, 102, 102, 104, 105, 105, 109, 113, 114, 116, 117, 117, 119, 131, 132, 135, 135, 136, 137, 138, 142, 143, 143, 144, 144, 157, 159, 159, 160, 160, 161, 173, 179, 179, 179, 182, 195, 197, 209, 233, 272, 272, 275, 276, 283, 284, 284, 284, 290, 293, 294, 297, 329, 329, 339, 341]}, "(0, 0, ζ)": {"ζ = 0": [0, 0, 0, 31, 55, 56, 63, 64, 65, 69, 71, 72, 80, 82, 85, 91, 92, 102, 102, 105, 105, 109, 112, 113, 114, 117, 117, 118, 122, 131, 132, 135, 135, 137, 138, 138, 141, 142, 143, 144, 144, 159, 159, 160, 160, 163, 165, 173, 179, 179, 179, 182, 195, 197, 211, 233, 272, 272, 275, 276, 283, 283, 284, 284, 289, 293, 295, 295, 329, 329, 340, 341], "ζ = 1/4*": [-2, 21, 23, 35, 46, 62, 63, 66, 70, 71, 73, 82, 84, 90, 94, 94, 99, 101, 103, 104, 107, 109, 112, 113, 118, 118, 120, 120, 129, 132, 134, 135, 135, 137, 138, 139, 141, 142, 145, 146, 150, 158, 158, 159, 160, 163, 165, 168, 179, 179, 181, 183, 194, 195, 216, 232, 272, 272, 276, 276, 283, 283, 284, 284, 289, 292, 294, 297, 329, 329, 340, 341], "ζ = 1/2": [13, 13, 35, 35, 56, 56, 71, 71, 71, 74, 74, 75, 83, 84, 98, 99, 100, 100, 104, 104, 111, 113, 120, 120, 120, 122, 132, 132, 133, 135, 135, 136, 137, 138, 139, 139, 147, 147, 147, 147, 150, 150, 157, 158, 159, 160, 164, 164, 179, 179, 184, 184, 193, 194, 225, 225, 272, 272, 276, 276, 283, 283, 283, 284, 290, 290, 297, 297, 329, 329, 340, 340]}}, "density_of_states": {"bin_width_cm-1": 20, "percent_of_modes": [0, 3, 4, 9, 7, 12, 11, 15, 9, 4, 2, 1, 0, 6, 11, 0, 5, 0]}, "mean_frequency_cm-1": 161, "mean_frequency_by_element_cm-1": {"V": 259, "Se": 142}, "debye_temperature_of_the_mean_frequency_K": 310, "widest_gap_cm-1": 31, "branch_groups": [{"branches": 56, "range_cm-1": [0, 233], "kinetic_energy_percent": {"Se": 97}}, {"branches": 12, "range_cm-1": [264, 298], "kinetic_energy_percent": {"V": 79, "Se": 21}}, {"branches": 4, "range_cm-1": [329, 341], "kinetic_energy_percent": {"Se": 83, "V": 17}}], "zero_point_energy_meV_per_atom": 30.0, "vibrational_free_energy_meV_per_atom": {"50 K": 29, "100 K": 25, "200 K": 4, "298 K": -28, "600 K": -169, "1000 K": -415}, "vibrational_entropy_J_per_K_mol_atoms": {"50 K": 4.6, "100 K": 13.1, "200 K": 26.6, "298 K": 35.6, "600 K": 52.5, "1000 K": 65.1}, "isochoric_heat_capacity_J_per_K_mol_atoms": {"50 K": 8.2, "100 K": 16.3, "200 K": 21.9, "298 K": 23.5, "600 K": 24.6, "1000 K": 24.8}, "isochoric_specific_heat_at_298_K_J_per_g_K": 0.316, "mean_on_site_force_constant_N_per_m": {"V": 216, "Se": 117}, "rms_displacement_along_one_axis_at_298_K_Å": null, "rms_displacement_along_one_axis_at_0_K_Å": null, "rms_displacement_by_axis_at_298_K_Å": null}, "structure": {"cell": {"a": 3.553, "b": 13.451, "c": 11.98}, "sites": [["V", "4c", 0, 0.1847, 0.25], ["Se", "4c", 0, 0.8238, 0.25], ["Se", "8f", 0, 0.2842, 0.0661], ["Se", "8f", 0, 0.4289, 0.6546]], "relaxed_in": "r²SCAN+rVV10", "starting_structure": "a calculated one from the Alexandria database"}, "ground_state": {"method": "r²SCAN+rVV10", "program": "dft", "energy_above_hull_meV_per_atom": 15, "magnetic_order": "antiferromagnetic"}, "notes_on_the_results": {"notes": ["No mode is imaginary at the wavevectors that were calculated. Between them the interpolation dips to 28i cm⁻¹ in a few modes, which is probably its own error. Calculated directly at q = (1/10, 1/10, 3/10), where it gave 28i, the lowest mode is 16 cm⁻¹. The interpolation dips at q = (1/10, 7/10, 3/10) and q = (1/12, 3/4, 1/4) too, where there is no direct result.", "The mode of 7 cm⁻¹ at the zone-boundary point q = (0, 1, 0) is within the calculation's noise of zero, and so might be imaginary.", "At Γ the optical modes are at 31, 55, 56, 63, 64, 65, 69, 71, 72, 80, 82, 85, 91, 92, 102, 102, 105, 105, 109, 112, 113, 114, 117, 117, 118, 122, 131, 132, 135, 135, 137, 138, 138, 141, 142, 143, 144, 144, 159, 159, 160, 160, 163, 165, 173, 179, 179, 179, 182, 195, 197, 211, 233, 272, 272, 275, 276, 283, 283, 284 (×2), 289, 293, 295, 295, 329 (×2), 340 and 341 cm⁻¹.", "On the zone's boundary, where a wave doubles the cell, the lowest mode at each point is 7 cm⁻¹ at q = (0, 1, 0), 13 cm⁻¹ at q = (0, 0, 1/2), 35 cm⁻¹ at q = (0, 1, 1/2), 44 cm⁻¹ at q = (1/4, 1/4, 1/4) and 46 cm⁻¹ at q = (1/4, 3/4, 1/4). The softest has 88% of its kinetic energy on Se and 12% on V, and moves the atoms mostly along c.", "The displacements are unsettled and may be far off, and the sums at 50 to 200 K are less sure than the rest, since they rest on the longest waves, which the interpolation makes too soft.", "It's calculated as a metal, without LO–TO splitting, so if the real crystal has a gap, the top of each band of modes may be too low.", "The forces are those of its calculated antiferromagnetic order at 0 K.", "The dispersion's lines are in the reciprocal axes of the conventional cell, and run from Γ up to the wave that doubles the cell in which modes are counted, so each point also has the modes that are folded onto it. A point with * is interpolated, which is least sure for the lowest branches, and can make a real mode imaginary. The moments make some equivalent directions unlike. Each line is only one of those, and its indices don't say which. Here the interpolation may well make the lowest modes too soft.", "The remaining notes are on the crystal's structure and ground state.", "In its magnetic order, a distortion shifts atoms by up to 0.02 Å, which is averaged out in the structure that is given.", "The ground state's bands, in r²SCAN+rVV10, touch or overlap only slightly, and that functional can close a real gap."]}, "run_times": {"this_property": ["r²SCAN+rVV10 single point, 111 runs (48 atoms, spin-polarised): from 96 s (40 k-points) to 5.8 min (48 k-points) on 16 vCPUs, summing to 6.0 h.", "r²SCAN+rVV10 single point, 324 runs (spin-polarised): from 2.5 min (96 atoms, 24 k-points) to 27 min (240 atoms, 8 k-points) on 32 vCPUs, summing to 28 h.", "phonopy, phonon spectrum and thermal properties from given force constants (24 atoms): 3 s on 4 vCPUs (AMD EPYC).", "phonopy, phonon density of states from given force constants (24 atoms): 3 s on 4 vCPUs (AMD EPYC).", "phonopy, phonon dispersion from given force constants (24 atoms): 2 s on 4 vCPUs (AMD EPYC).", "Together these used 1003 vCPU-hours."]}}